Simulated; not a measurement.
{"formula": "BaAl2As2", "space_group": "P2_1/c", "property": "electronic permittivity and Born charges", "method": {"name": "HSE06 perturbation theory, with the ions held, on the structure from r²SCAN+rVV10", "program": "dft", "known_error": "In our tests of HSE06 on 19 crystals without moments, the electronic permittivity was typically 2% from the measured one, and at worst 35% too low."}, "notes": ["The indices and the reflectance, at normal incidence, hold well below the gap and above the vibrations, and the polarisability is by Clausius and Mossotti's relation. A single permittivity is a mean over directions, and the single index and the reflectance follow from the mean electronic permittivity. The principal indices are listed lowest first, and the birefringence is their spread.", "Tensors have x along a and y in the plane of a and b, and a Born tensor is that of the atom at its site's listed position, with a row for each direction of the field. An element's sites are numbered in the structure's order.", "The structure's stability wasn't tested in HSE06.", "The remaining notes are on the crystal's structure and ground state.", "The gap in r²SCAN+rVV10 is typically 20 to 30% too narrow, by our tests."], "caution": "Some of these results are doubtful; see the notes after them.", "structure": {"cell": {"a": 7.598, "b": 9.882, "c": 7.598, "beta": 115.22}, "sites": [["Ba", "4e", 0.0851, 0.096, 0.2771], ["Al", "4e", 0.4402, 0.7108, 0.8755], ["Al", "4e", 0.4413, 0.0062, 0.7662], ["As", "4e", 0.2315, 0.6827, 0.0545], ["As", "4e", 0.2895, 0.1172, 0.9644]], "relaxed_in": "r²SCAN+rVV10", "starting_structure": "a guess, made by putting other elements into another crystal's structure, and relaxing or resizing it with learned potentials"}, "values": {"electronic_permittivity": 9.89, "refractive_index": 3.14, "principal_refractive_indices": [2.945, 3.227, 3.253], "birefringence": 0.308, "reflectance_below_the_gap": 0.268, "electronic_polarisability_Å3_per_formula_unit": 23.0, "electronic_permittivity_tensor": [[8.89, 0, -0.57], [0, 10.6, 0], [-0.57, 0, 10.2]], "born_charges_e": [{"site": "Ba", "mean": 3.08, "tensor": [[3.66, -0.13, 0.48], [-0.24, 2.79, -0.07], [0.53, -0.15, 2.78]]}, {"site": "Al1", "mean": 1.4, "tensor": [[0.95, 0.34, -0.53], [0.49, 1.59, -0.12], [-0.65, -0.18, 1.65]]}, {"site": "Al2", "mean": 1.45, "tensor": [[0.53, 0.09, -0.35], [0.18, 1.94, 0.49], [-0.28, 0.23, 1.89]]}, {"site": "As1", "mean": -3.03, "tensor": [[-2.58, 0.11, 0.25], [0.14, -3.17, 0.25], [0.4, 0.09, -3.34]]}, {"site": "As2", "mean": -2.9, "tensor": [[-2.56, 0.08, 0.15], [-0.05, -3.16, -0.08], [0, -0.19, -2.98]]}]}, "ground_state": {"method": "r²SCAN+rVV10", "program": "dft", "energy_above_hull_meV_per_atom": 13, "magnetic_order": "none"}, "notes_on_the_results": {"notes": ["Those differ slightly, which adds to the error of any difference between the runs, and can by itself fail a check.", "The field's first k-mesh was too coarse, so HSE06's response is from a finer one.", "Where the gap without exact exchange is narrow or closed, as it is here, HSE06's electronic permittivity can be far off."]}, "run_times": {"this_property": ["HSE06 single point (20 atoms, 20 k-points): 15 s on 16 vCPUs (AMD EPYC).", "HSE06 DFPT permittivity and Born charges with their ground state (20 atoms, 20 k-points): 43 min on 32 vCPUs (Intel Xeon).", "r²SCAN DFPT permittivity and Born charges with their ground state (20 atoms, 20 k-points): 5.0 min on 16 vCPUs (Intel Xeon).", "r²SCAN DFPT permittivity and Born charges with their ground state (20 atoms, 48 k-points, further k-points of its own for the field's response): 3.8 min on 16 vCPUs (Intel Xeon).", "HSE06 DFPT permittivity and Born charges with their ground state (20 atoms, 90 k-points, further k-points of its own for the field's response): 13 min on 32 vCPUs (Intel Xeon).", "Together these used 32 vCPU-hours."]}}